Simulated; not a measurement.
{"formula": "BaPtTeO6", "space_group": "P312", "property": "Raman spectrum", "method": {"name": "harmonic modes at Γ, from force constants, Born charges and Raman tensors by perturbation theory in r²SCAN, with Placzek's formula for a powder's areas at 532 nm and 300 K, off resonance", "program": "The DFT code, with our own scripts for the modes, their symmetries and their areas", "known_error": "In our tests on 40 insulators, half of 110 measured Raman lines were met within 1.4%, and nine in ten within 7%; the line of largest area was the one that is measured strongest in 8 of 10 crystals (whose spectra we took from memory), and no efficiency was set against a measured one."}, "notes": ["Strongest means of largest area. Widths aren't calculated, and a narrow line may stand taller.", "Only a few kinds of bond are examined in naming a mode's motion, so it may also stretch others.", "Stability away from Γ wasn't calculated.", "The values leave out spin–orbit coupling.", "The remaining notes are on the crystal's structure and ground state.", "In our tests on compounds of Rh, Ir, Pd, Pt or Au with oxygen or a halogen, the gap in r²SCAN was typically 30 to 50% narrower than HSE06's, which may itself be too wide.", "With spin–orbit coupling a gap in r²SCAN is usually too narrow, so it needn't be nearer the real one than the gap without."], "caution": "Some of these results are doubtful; see the notes after them.", "structure": {"cell": {"a": 5.255, "c": 5.831}, "sites": [["Ba", "1a", 0, 0, 0], ["Pt", "1d", "1/3", "2/3", 0.5], ["Te", "1f", "2/3", "1/3", 0.5], ["O", "6l", 0.3773, 0.01, 0.6865]], "relaxed_in": "r²SCAN", "starting_structure": "a calculated one, made by putting other elements into a structure from the Materials Project or the Crystallography Open Database and relaxing it with the learned potential PET-OMat"}, "values": {"lines_allowed_by_symmetry": 11, "strongest_line_cm-1": 668, "strongest_line_percent_of_area": 59, "strongest_line_efficiency_1e-9_per_cm_per_sr": 510, "total_efficiency_1e-9_per_cm_per_sr": 870, "lines": [{"frequency_cm-1": 90, "symmetry": "E", "area_percent_of_strongest": "<1", "kinetic_energy_and_motion": "Ba 75%"}, {"frequency_cm-1": 218, "symmetry": "E", "area_percent_of_strongest": 7, "kinetic_energy_and_motion": "O 96%"}, {"frequency_cm-1": 291, "symmetry": "E", "area_percent_of_strongest": 11, "kinetic_energy_and_motion": "Te 49%, Pt 40%"}, {"frequency_cm-1": 312, "symmetry": "A1", "area_percent_of_strongest": 2, "kinetic_energy_and_motion": "O 100%"}, {"frequency_cm-1": 318, "symmetry": "E", "area_percent_of_strongest": 3, "kinetic_energy_and_motion": "O 90%"}, {"frequency_cm-1": 495, "symmetry": "E", "area_percent_of_strongest": "<1", "kinetic_energy_and_motion": "O 88%; stretches Pt–O"}, {"frequency_cm-1": 566, "symmetry": "E", "area_percent_of_strongest": "<1", "kinetic_energy_and_motion": "O 97%; stretches Te–O"}, {"frequency_cm-1": 584, "symmetry": "E", "area_percent_of_strongest": 37, "kinetic_energy_and_motion": "O 99%; stretches Pt–O"}, {"frequency_cm-1": 589, "symmetry": "A1", "area_percent_of_strongest": "<1", "kinetic_energy_and_motion": "O 100%; stretches Pt–O and Te–O"}, {"frequency_cm-1": 658, "symmetry": "E", "area_percent_of_strongest": 9, "kinetic_energy_and_motion": "O 96%; stretches Te–O"}, {"frequency_cm-1": 668, "symmetry": "A1", "area_percent_of_strongest": 100, "kinetic_energy_and_motion": "O 100%"}], "optical_modes_by_where_symmetry_allows_them": {"Raman": "3A1", "infrared": "5A2", "Raman and infrared": "8E"}, "mean_electronic_permittivity": 4.02}, "ground_state": {"method": "r²SCAN", "program": "dft", "energy_above_hull_meV_per_atom": 0, "magnetic_order": "none"}, "notes_on_the_results": {"notes": ["In the vibration at 668 cm⁻¹, with the largest move of an atom taken as 0.1 Å, the first-order changes of length include +0.07 Å for Te–O (1.95 Å long), +0.05 Å for Pt–O (2.02 Å long) and −0.10 Å for Ba–O (2.68 Å long).", "With a least direct gap of only 2.66 eV in r²SCAN, the Raman strengths are rough, and in our test a gap of 1.2 eV gave ZnO the wrong strongest line. They grow fast as a gap narrows, so any error in the gap shows in them, and a laser of 2.33 eV that is near the real gap, or above it, gives other strengths, by resonance.", "Polar modes are given at their transverse frequencies, with only the Raman area that is scattered within about 15 cm⁻¹ of those. Their longitudinal and oblique waves scatter at other frequencies, up to 676 cm⁻¹, and are left out of the lines, the total and the shares."]}, "run_times": {"this_property": ["r²SCAN DFPT Γ-point phonons, permittivity and Born charges with their ground state (9 atoms, 5×5×5 k-mesh, further k-points of its own for the field's response): 23 s on 16 vCPUs (AMD EPYC).", "r²SCAN DFPT Raman tensors and χ⁽²⁾ with their ground state (9 atoms, 100 k-points, further k-points of its own for the field's response): 27 s on 16 vCPUs (AMD EPYC).", "Together these used 13 vCPU-minutes."]}}